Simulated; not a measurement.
{"formula": "Ga2O3", "space_group": "C2/m", "property": "relaxed structure and ground state", "method": {"name": "BLYP", "program": "dft", "in_general": "The crystal is relaxed with density functional theory in a plane-wave PAW code, using BLYP, a GGA functional, with spin. DFT starts from a learned potential's guess (PET-MAD or PET-OMat) where that lies near the starting structure, and from the starting structure too where the guess goes far. A few collinear magnetic orders are tried wherever a moment survives, and the relaxation keeps the starting symmetry unless such an order lowers it. All this is at 0 K, for perfectly ordered crystals, without zero-point energy, spin–orbit coupling, a Hubbard U or long-range dispersion forces."}, "values": {"volume_Å3_per_atom": 11.28, "density_g_per_cm3": 5.52, "formation_energy_eV_per_atom": -1.83, "band_gap_eV": 1.86, "least_direct_gap_eV": 1.88, "magnetic_order": "none"}, "structure": {"cell": {"a": 12.594, "b": 3.111, "c": 5.929, "beta": 103.71}, "sites": [["Ga", "4i", 0.0894, 0, 0.2937], ["Ga", "4i", 0.3419, 0, 0.1867], ["O", "4i", 0.1612, 0, 0.6086], ["O", "4i", 0.1743, 0, 0.0663], ["O", "4i", 0.4957, 0, 0.7576]], "relaxed_in": "BLYP", "starting_structure": "a measured one from the Crystallography Open Database", "before_relaxation": {"space_group": "C2/m", "cell": {"a": 12.214, "b": 3.037, "c": 5.798, "beta": 103.83}, "sites": [["Ga", "4i", 0.0905, 0, 0.2946], ["Ga", "4i", 0.3413, 0, 0.186], ["O", "4i", 0.1645, 0, 0.6098], ["O", "4i", 0.1733, 0, 0.0632], ["O", "4i", 0.4959, 0, 0.7566]]}}, "measured": ["Measured at 273 K: a = 12.214 Å, b = 3.037 Å, c = 5.798 Å and β = 103.83° (Åhman et al., Acta Crystallographica C, 1996; COD 2004987). The relaxed volume is 8.1% larger. In the measured cell, the relaxed fractional coordinates put every atom within 0.04 Å of its measured place."], "notes_on_the_results": {"notes": ["Relaxed Ga₂O₃: space group C2/m, 10 atoms in the primitive cell, 11.28 Å³ per atom, 5.52 g/cm³", "Neighbours: Ga1 has 4 O (3 at 1.87 and 1 at 1.91 Å) [GaO₄ tetrahedron, angles 106 to 119°]. Ga2 has 6 O at 1.98 to 2.14 Å [GaO₆ octahedron, angles 81 to 104°]. O1 has 3 Ga (1 at 1.87 and 2 at 1.98 Å). O2 has 4 Ga (1 at 1.91, 1 at 2.06 and 2 at 2.14 Å). O3 has 3 Ga (2 at 1.87 and 1 at 1.99 Å). The shortest Ga–Ga distance is 3.11 Å.", "Formation energy: −1.830 eV per atom, from α-Ga (space group Cmce) and O₂ molecules.", "Magnetism: no moments survive from a start with parallel spins.", "Band gap (BLYP): 1.86 eV, indirect, from a point near k = (0.99, 0.09, −0.49) to Γ. The least direct gap is 1.88 eV, at Γ. Here k is in the reciprocal axes of the conventional cell."]}, "run_times": {"this_calculation": ["BLYP single point, 2 runs (10 atoms): 7 s (405 k-points) and 8 s (96 k-points, spin-polarised) on 4 vCPUs.", "BLYP relaxation (10 atoms, 96 k-points, 9 steps): 22 s on 4 vCPUs (Intel Xeon).", "BLYP single point with band energies, 3 runs (10 atoms, 96 k-points): from 3 s (bands at 34 k-points) to 8 s (bands at 179 k-points) on 4 vCPUs, summing to 14 s.", "Together these used 3.4 vCPU-minutes."]}}